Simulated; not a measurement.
{"formula": "Sc3PtAg2", "space_group": "Cmmm", "property": "Bader charges", "method": {"name": "r²SCAN, with Bader's analysis of the density", "program": "our DFT code", "known_error": "In our tests on over 100 crystals, our DFT code's and VASP's mean charges of an element differed by 0.01 e in the median, and by about 0.3 e at most, in perchlorates, where our DFT code's match a calculation with all the electrons."}, "notes": ["Sites are numbered by element in the order of the structure's list, and are given only where an element's atoms differ by 0.05 e or more.", "A Bader charge is not an oxidation state: in a salt it's usually smaller, and in an alloy it also counts how the atoms share the space.", "Our own script averages the atoms' charges, and gives any maximum of the density on a bond between two like atoms of a non-metal or metalloid to those atoms.", "Electrons between the atoms, as in an electride, count as an atom's unless the density has a maximum there.", "The values leave out spin–orbit coupling."], "structure": {"cell": {"a": 4.748, "b": 14.289, "c": 6.761}, "sites": [["Sc", "4k", 0, 0, 0.2439], ["Sc", "8n", 0, 0.3289, 0.2364], ["Pt", "4i", 0, 0.1576, 0], ["Ag", "2b", 0.5, 0, 0], ["Ag", "2c", 0.5, 0, 0.5], ["Ag", "4j", 0, 0.1681, 0.5]], "relaxed_in": "r²SCAN", "starting_structure": "a calculated one from the Alexandria database"}, "values": {"mean_charges_e": {"Sc": 1.6, "Pt": -2.13, "Ag": -1.33}, "charges_of_unlike_sites_e": {"Ag1": -1.16, "Ag2": -1.48, "Ag3": -1.34}, "mean_basin_volumes_Å3": {"Sc": 11.3, "Pt": 28.9, "Ag": 25.8}}, "ground_state": {"method": "r²SCAN", "program": "our DFT code", "energy_above_hull_meV_per_atom": 35, "magnetic_order": "none"}, "run_times": {"this_property": ["Our DFT code, r²SCAN single point with Bader charges (12 atoms, 384 k-points): 39 s on 4 vCPUs (AMD EPYC)."]}}